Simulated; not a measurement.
{"formula": "C6H16N2O6P2Pb", "space_group": "C2/c", "property": "band gap", "method": {"name": "HSE06, without phonons or spin–orbit coupling, but for the values that name the coupling", "program": "dft", "known_error": "In our tests on 56 compounds of Tl, Pb or Bi, HSE06 without spin–orbit coupling missed the measured gap by 0.5 eV on average, and was usually too wide."}, "notes": ["HSE06's band edges were sought on its k-mesh, at points where the ground state's bands lie at or near their edges, and where its own levels pointed to a narrower gap. So a place that symmetry doesn't fix is usually taken from those bands, and is only rough.", "The change that spin–orbit coupling makes to the gap is from HSE06 made self-consistent with it.", "In our tests on 16 gaps under 4 eV, HSE06 with the coupling was 0.2 eV narrower than measured on average, and it can be 1 eV narrower in an ionic crystal.", "Coordinates of k are in the reciprocal axes of the conventional cell."], "values": {"band_gap_eV": 5.12, "gap_type": "indirect", "valence_top_at": "Γ", "conduction_bottom_at": "zone-boundary point k = (1, 0, 0)", "least_direct_gap_eV": 5.2, "least_direct_gap_at": "near k = (0.66, 0, −0.03)", "band_gap_with_spin_orbit_eV": 4.57, "least_direct_gap_with_spin_orbit_eV": 4.61}, "structure": {"cell": {"a": 17.148, "b": 8.774, "c": 8.237, "beta": 105.54}, "sites": [["N", "8f", 0.0888, 0.2428, 0.3476], ["H", "8f", 0.0505, 0.1191, 0.1228], ["H", "8f", 0.0479, 0.2036, 0.5646], ["H", "8f", 0.0722, 0.0056, 0.3055], ["H", "8f", 0.1386, 0.3091, 0.5992], ["H", "8f", 0.1398, 0.1085, 0.5649], ["H", "8f", 0.1934, 0.1523, 0.945], ["H", "8f", 0.204, 0.1628, 0.3305], ["H", "8f", 0.1998, 0.3559, 0.3927], ["Pb", "4e", 0, 0.4834, 0.25], ["C", "8f", 0.0443, 0.113, 0.2509], ["C", "8f", 0.1048, 0.2138, 0.5299], ["C", "8f", 0.1671, 0.2672, 0.3078], ["P", "8f", 0.1585, 0.3372, 0.0955], ["O", "8f", 0.0822, 0.4339, 0.0505], ["O", "8f", 0.1425, 0.1985, 0.9694], ["O", "8f", 0.236, 0.4183, 0.0962]], "relaxed_in": "r²SCAN+rVV10", "starting_structure": "a measured one from the Crystallography Open Database"}, "ground_state": {"method": "r²SCAN+rVV10", "program": "dft", "energy_above_hull_meV_per_atom": 126, "band_gap_eV": 4.29, "band_gap_with_spin_orbit_eV": 3.78, "magnetic_order": "none"}, "run_times": {"this_property": ["HSE06 single point with band energies, 2 runs (66 atoms): 25 s (6 k-points, bands at 2 k-points) and 48 s (12 k-points, bands at 5 k-points) on 16 vCPUs (AMD EPYC).", "HSE06+SOC single point with band energies (66 atoms, 6 k-points, bands at 2 k-points): 1.9 min on 32 vCPUs (AMD EPYC).", "Together these used 80 vCPU-minutes."]}}